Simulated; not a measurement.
{"formula": "Zn(HSeO3)2", "space_group": "P2_1/c", "property": "relaxed structure and formation energy", "method": {"name": "r²SCAN", "program": "dft", "known_error": "On oxides and halides in our tests, it missed measured formation enthalpies by 0.07 eV per atom and volumes by 1% on average. Its competing phases and elements may have used any of our builds. Put on one zero, their energies agreed within 0.13 meV per atom in nine of ten, but about one magnetic run in fifty ended in another state."}, "notes": ["A learned potential took the relaxation's first steps, and DFT finished it. No distortion of lower symmetry was looked for, except any that an order of spins or orbitals brings, so the crystal may be unstable against one.", "The hull is built from a list of measured and predicted phases of these elements, in the same method. Most of those were relaxed by a learned potential and then loosely by DFT, which in a few left the potential's cell as it was.", "A label such as O1 counts that element's sites, in the structure's order.", "The formation energy is relative to hcp Zn, H₂ molecules, trigonal Se and O₂ molecules.", "Our list of phases has no other structure of this formula, so none was compared.", "The gap in r²SCAN is typically 20 to 30% too narrow, by our tests."], "structure": {"cell": {"a": 5.568, "b": 5.313, "c": 10.403, "beta": 120.66}, "sites": [["Zn", "2a", 0, 0, 0], ["H", "4e", 0.301, 0.034, 0.5327], ["Se", "4e", 0.3195, 0.6878, 0.3335], ["O", "4e", 0.1626, 0.5651, 0.7237], ["O", "4e", 0.2669, 0.742, 0.4784], ["O", "4e", 0.3202, 0.2088, 0.5742]], "relaxed_in": "r²SCAN", "before_relaxation": {"source": "a guess, made by putting other elements into another crystal's structure, and relaxing or resizing it with learned potentials", "space_group": "P2_1/c", "cell": {"a": 5.598, "b": 5.266, "c": 10.508, "beta": 120.61}, "sites": [["Zn", "2a", 0, 0, 0], ["H", "4e", 0.3011, 0.0349, 0.53], ["Se", "4e", 0.3209, 0.6869, 0.3336], ["O", "4e", 0.1736, 0.5629, 0.724], ["O", "4e", 0.2606, 0.7456, 0.4741], ["O", "4e", 0.3192, 0.2125, 0.5702]]}}, "values": {"formation_energy_eV_per_atom": -1.027, "energy_above_hull_meV_per_atom": 0, "cohesive_energy_eV_per_atom": 3.59, "band_gap_eV": 4.69, "gap_is_direct": true, "least_direct_gap_eV": 4.69, "density_g_per_cm3": 4.03, "volume_Å3_per_atom": 12.03, "magnetic_order": "none", "dimensions_of_bonding": 3, "is_polar": false, "nearest_neighbours_Å": {"H–O": 1.01, "Se–O": 1.67, "Zn–O": 2.05}, "neighbours": {"Zn": "6 O (2 at 2.05, 2 at 2.06 and 2 at 2.18 Å) [ZnO₆ octahedron, angles 85 to 95°]", "H": "1 O at 1.01 Å, facing 1 O at 1.63 Å (O–H···O 175°)", "Se": "3 O (1 at 1.67, 1 at 1.70 and 1 at 1.81 Å) [SeO₃ trigonal pyramid]", "O1": "1 Se at 1.67 Å and 1 Zn at 2.05 Å (Se–O–Zn 133°)", "O2": "1 H at 1.63 Å (bonded to another atom), 1 Se at 1.70 Å and 1 Zn at 2.06 Å (Se–O–Zn 117°)", "O3": "1 H at 1.01 Å, 1 Se at 1.81 Å and 1 Zn at 2.18 Å (Se–O–Zn 117°)"}, "lowest_mixture_of_other_formulas": [{"formula": "Zn(HSeO3)2·2H2O", "space_group": "P2_1/c", "share_of_atoms": 0.515, "formation_energy_eV_per_atom": -1.037, "structure_is_from": "the Materials Project"}, {"formula": "ZnSe2O5", "space_group": "Pbcn", "share_of_atoms": 0.485, "formation_energy_eV_per_atom": -1.016, "structure_is_from": "the Materials Project"}], "energy_above_that_mixture_meV_per_atom": 0}, "notes_on_the_results": {"notes": ["Through its 6 O, Zn shares corners with 6 Se. Through its 3 O, Se shares corners with 3 Zn.", "The relaxed crystal is itself among the listed phases, one built by analogy with a form of MgH₂Se₂O₆.", "No moments survive from a start with parallel spins.", "The band gap is direct, at the zone-boundary point k = (0.5, 0, 0). Here k is in the reciprocal axes of the conventional cell."]}, "run_times": {"relaxation_and_ground_state": ["The learned potential PET-MAD, first guess at the structure, which DFT may not use (22 atoms): 22 s on 4 vCPUs (AMD EPYC).", "r²SCAN single point (22 atoms, 36 k-points, spin-polarised): 29 s on 4 vCPUs (Intel Xeon).", "r²SCAN single point (22 atoms, 150 k-points): 15 s on 16 vCPUs (Intel Xeon).", "r²SCAN relaxation (22 atoms, 36 k-points, 7 steps): 16 s on 16 vCPUs (Intel Xeon).", "r²SCAN single point with band energies, 2 runs (22 atoms, 36 k-points): 7 s (bands at 32 k-points) and 18 s (bands at 91 k-points) on 16 vCPUs (Intel Xeon).", "Together these used 18 vCPU-minutes."]}}